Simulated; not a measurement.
{"formula": "Mg3MnCo8", "space_group": "R3m", "property": "magnetic moments under pressure", "method": {"name": "r²SCAN, from cells of slightly less and more volume with the shape and atoms relaxed, at 0 K", "program": "dft", "known_error": "In our tests of r²SCAN on three strongly magnetic metals, the net moment's fall with pressure was within 12% of the measured one in two of them, but three times too small in YFe₂, and in 29 crystals whose d ln m/d ln V was 1 or more, another meta-GGA found no magnetic order in half, and typically differed by a factor of two in the rest."}, "notes": ["The remaining notes are on the crystal's structure and ground state.", "r²SCAN puts the magnetic metals Cr, Fe and Co too low in energy beside many of their compounds, so one that has been made can seem unstable, most of all where that element is among its competing phases.", "r²SCAN can give a metal moments that are too large, or that the real one lacks, and can choose the wrong order."], "structure": {"cell": {"a": 4.801, "c": 23.426}, "sites": [["Mg", "3a", 0, 0, 0], ["Mg", "3a", 0, 0, 0.1263], ["Mg", "3a", 0, 0, 0.5028], ["Mn", "3a", 0, 0, 0.6274], ["Co", "3a", 0, 0, 0.3138], ["Co", "3a", 0, 0, 0.8136], ["Co", "9b", 0.1668, 0.8332, 0.898], ["Co", "9b", 0.1675, 0.8325, 0.3962]], "relaxed_in": "r²SCAN", "starting_structure": "a calculated one from the Alexandria database"}, "values": {"log_moment_slope_with_log_volume": 0.48, "hydrostatic_bulk_modulus_GPa": 137}, "ground_state": {"method": "r²SCAN", "program": "dft", "energy_above_hull_meV_per_atom": 29, "magnetic_order": "ferromagnetic"}, "notes_on_the_results": {"notes": ["With 2% less and more volume (steps of 0.02 in ln V), and the shape and atoms relaxed, in the same magnetic order, the pressure changes by +2.86 and −2.61 GPa, which is a bulk modulus of 137 GPa. Each 1% of volume changes a by 0.33% and c by 0.33%.", "The integral of the spin density's size, which is 1.75 μB per atom, changes by −0.97% when squeezed and by +0.95% when stretched, so d ln m/d ln V is 0.48. The net moment changes by −0.120 and +0.120 μB per formula unit."]}, "run_times": {"this_property": ["r²SCAN relaxation in a fixed cell, 5 runs (12 atoms, 700 k-points, spin-polarised): from 30 s (3 steps) to 2.8 min (4 steps) on 16 vCPUs, summing to 6.0 min."]}}